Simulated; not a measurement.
{"formula": "HgZnS2", "space_group": "Pmn2_1", "property": "point defect", "of": {"defect": "Ni on Zn's site"}, "method": {"name": "r²SCAN supercell at one k-point, searched from several starting structures in PBEsol, corrected for its size, and set against HSE06's band edges", "program": "VASP 6.6.1, with our DFT code for the band edges and the permittivity, and pydefect 0.10.1 for the correction", "known_error": "Twenty-nine levels of Ti to Cu, nearly all in tetrahedral semiconductors, were 0.2 eV from measured ones on average, but both in gaps of over 3.5 eV were 0.8 too high; formation energies were 0.5 eV off for Schottky and Frenkel pairs, nearly all in halides, and a like calculation of neutral oxygen vacancies was 0.8 eV off."}, "notes": ["Charges from +4 to −2 were calculated, in a supercell of 48 atoms whose images lie 9.6 Å apart. There, at one mean-value k-point, away from Γ, VASP relaxed 37 defect structures with PBEsol, and then, with r²SCAN, the best at each charge that the defect held. A relaxation stops, often at its first step in the second functional, once it is predicted to gain under 4 meV more in the first or 8 meV in the second, and that gain is counted. One that runs out of steps may have up to 50 meV left. The size correction (after Kumagai and Oba) uses a static permittivity of 12.1 to 14.9 by axis."], "caution": "Some of these results are doubtful; see the notes after them.", "structure": {"cell": {"a": 3.957, "b": 7.012, "c": 6.495}, "sites": [["Hg", "2a", 0, 0.1002, 0], ["Zn", "2a", 0, 0.4212, 0.4962], ["S", "2a", 0, 0.1066, 0.6062], ["S", "2a", 0, 0.4409, 0.1331]], "relaxed_in": "r²SCAN", "starting_structure": "a calculated one from the Alexandria database"}, "values": {"host_band_gap_eV": 1.49, "stable_charges": [1, 0], "further_charges_may_be_stable": true, "transition_levels": [{"charges": "+1/0", "above_valence_band_eV": 0.18, "below_conduction_band_eV": 1.31}], "formation_energy_with_fermi_level_at_valence_band_top_eV": {"+2": 1.17, "+1": 0.2, "0": 0.38, "-1": 1.89, "-2": 4.22}, "formation_energy_with_fermi_level_in_mid_gap_eV": 0.38, "growth_for_these_energies": {"favours_the_defect": "most", "chemical_potentials_from_elements_at_0_K_eV": {"Ni": -0.49, "Zn": -1.48}, "in_equilibrium_with": ["the phases into which the crystal would decompose, in its place", "solid ZnS from the Materials Project", "solid NiS"]}, "unpaired_electrons": {"+1": 3, "0": 2}, "capture_of_a_carrier": {"charge_before": 1, "captures": "electron", "zero_phonon_line_eV": 1.31, "relaxation_energy_eV": 0.26, "mean_phonon_energy_meV": 27, "huang_rhys_factor": 9.3, "classical_barrier_to_nonradiative_capture_eV": 1.09, "emission_peak_if_radiative_eV": 1.06, "emission_width_at_300_K_eV": 0.28}}, "ground_state": {"method": "r²SCAN", "program": "our DFT code", "energy_above_hull_meV_per_atom": 39, "magnetic_order": "none"}, "notes_on_the_results": {"notes": ["Aligned by the mean electrostatic potential, HSE06's valence-band top lies 0.37 eV below r²SCAN's, and its conduction-band bottom 0.24 eV above r²SCAN's, whose gap is 0.89 eV with the supercell's settings. These values leave out spin–orbit coupling, which hardly changes the ground state's gap. Unless it is said below, a deep level stays put while those edges move, so its depth changes by that edge's shift.", "No negative state was found to be stable in the gap (though the crossing (0/−1) lies only 0.02 eV inside the conduction band).", "At a charge of 0, with two unpaired electrons and 80% of the atoms' spin on one Ni, it has 4 S at 2.26 to 2.32 Å, where Zn had 4 S at 2.32 to 2.37 Å. At a charge of +1, with three unpaired electrons and 59% of the atoms' spin on one Ni, it has 4 S at 2.20 to 2.30 Å, where Zn had 4 S at 2.32 to 2.37 Å.", "These energies put the crystal 39 meV per atom above its competing phases of other formulas, so it is taken as level with them, which narrows the chemical potentials' range or fixes them.", "At a charge of +1 the defect can capture an electron from the conduction-band bottom, which frees 1.31 eV. The atoms then move, by 3.2 amu^½ Å in mass-weighted distance, and give 0.26 eV to phonons, so the emission peaks at 1.06 eV. Of that relaxation, 0.10 eV is the correction for the cell's size, mostly for the ions' polarisation beyond it. The motion and its forces are only those within the cell. By the forces that set off that motion, the phonons' mean energy is 27 meV, and so the Huang–Rhys factor is 9.3. That makes the band 0.20 eV wide at half its height in the cold, and 0.28 eV at 300 K. The two states' parabolas cross 1.1 eV up, which is the classical barrier to capture without light. Any error in HSE06's gap passes into these energies. Stiff modes rule the phonons' mean energy, so the Huang–Rhys factor is a lower bound. This isn't the light of a transition within Ni's own d or f shells, which wasn't calculated. In our tests in GaN, this method's emission peaks were 0.15 to 0.9 eV too low.", "Where Ni has a partly filled d or f shell, its levels are less sure, since r²SCAN misplaces such a shell. At a charge of +2 a state with two unpaired electrons lay lowest in PBEsol, but had some of its charge in a band. So the one that was kept, with no unpaired electrons, may be an excited state, and that charge more stable than it seems.", "With the Fermi level at the valence-band top, the formation energy is 2.61 eV at a charge of +4 and 1.39 eV at +3. By these runs those charges are never stable, and in a larger cell the defect may not keep them.", "At a charge of +2, where it isn't stable, the last carriers may be the band's own, which only so small a cell holds near the defect. The level (+1/0) lies inside r²SCAN's own valence band, and would leave the gap if it moved with that edge to HSE06's. An electron that might trap itself beside it wasn't sought. Only the nearest neighbours are listed, so longer bonds may be left out.", "The remaining notes are on the crystal's structure and ground state.", "Another structure of this formula, one built by analogy in space group P-4m2, lies 5 meV per atom below the crystal.", "Without spin–orbit coupling, a narrow gap in r²SCAN of a compound of Sb, Te, Hg or Tl can be too wide as well as too narrow."]}, "run_times": {"this_property": ["Our DFT code, r²SCAN single point (8 atoms, 54 k-points): 9 s on 4 vCPUs (Intel Xeon).", "Our DFT code, HSE06 single point (8 atoms, 108 k-points): 96 s on 16 vCPUs (Intel Xeon).", "Our DFT code, r²SCAN single point with band energies (8 atoms, 108 k-points, bands at 4 k-points): 12 s on 4 vCPUs (Intel Xeon).", "Our DFT code, r²SCAN DFPT Γ-point phonons, permittivity and Born charges with their ground state (8 atoms, 128 k-points, further k-points of its own for the field's response): 47 s on 16 vCPUs (Intel Xeon).", "pydefect, finite-size charge corrections, 41 runs: 2 to 3 s each on 4 vCPUs, summing to 85 s.", "Its runs, timed or not, include those on the perfect crystal, and any on an element, but not those behind its hull of competing phases."]}}